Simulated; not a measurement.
{"formula": "FrH2Cl3", "space_group": "C2/c", "property": "refractive index and optical absorption", "method": {"name": "r²SCAN+rVV10 by independent particles, moved to HSE06's gap, without excitons, local fields, phonons or spin–orbit coupling", "program": "dft", "known_error": "In our tests on 54 crystals with direct gaps over 1.2 eV, it missed the refractive index measured below the gap by 3% on average, while Abbe numbers were about a quarter too high, and absorption near the edge was often only half the measured."}, "notes": ["The onsets rest on HSE06's gap, which is too narrow in such halides, and leave out excitons, which lower a real edge and so take back part of that error. In our tests on five, that gap lay from 1.5 eV under the measured edge of absorption to 0.3 above it.", "The remaining notes are on the crystal's structure and ground state.", "Nearly all the compounds of Fr from which the hull is built are copies of like elements' compounds, so a missing competing phase is likelier than usual.", "The gap of a halide in r²SCAN+rVV10 is typically 25 to 35% too narrow, by our tests."], "caution": "The crystal's structure or ground state is in some doubt; see the notes after the results.", "structure": {"cell": {"a": 11.575, "b": 8.16, "c": 7.394, "beta": 123.17}, "sites": [["Fr", "4e", 0, 0.2014, 0.25], ["H", "8f", 0.127, 0.3724, 0.7603], ["Cl", "4e", 0, 0.7709, 0.25], ["Cl", "8f", 0.2082, 0.4788, 0.731]], "relaxed_in": "r²SCAN+rVV10", "starting_structure": "a guess, made by putting other elements into another crystal's structure, with its cell estimated from like compounds, by learned potentials and a fit to DFT's volumes"}, "values": {"refractive_index_at_long_wavelengths": 1.68, "electronic_permittivity": 2.82, "refractive_index_at_589_nm": 1.7, "refractive_index_at_589_nm_by_polarisation": {"nearly perpendicular to the ab plane": 1.61, "along b": 1.72, "at 5° from a": 1.76}, "birefringence_at_long_wavelengths": 0.143, "birefringence_at_589_nm": 0.152, "abbe_number": 49, "onset_of_direct_absorption_at_1_per_μm_eV": 6.88, "onset_above_band_gap_eV": 0.31, "onset_of_direct_absorption_at_10_per_μm_eV": 7.56, "direct_absorption_at_589_nm_per_μm": 0, "efficiency_of_an_ideal_solar_cell_0.5_μm_thick_by_direct_absorption_percent": 0.0}, "ground_state": {"method": "r²SCAN+rVV10", "program": "dft", "energy_above_hull_meV_per_atom": 0, "magnetic_order": "none"}, "notes_on_the_results": {"notes": ["Every transition is moved up by 0.73 eV, which makes the least direct gap 6.56 eV, as in HSE06. That is also its band gap.", "The transition across r²SCAN+rVV10's least direct gap, at Γ, is forbidden or nearly so: its Kane energy 2|p|²/m is under 0.01 eV. The first transition at that point whose mean Kane energy is 1 eV or more lies 0.21 eV higher.", "Direct absorption that is under 1 per μm, but can still matter in a thick piece, begins at the least direct gap of 6.56 eV.", "Some polarisation reaches 1 per μm at 6.81 eV, and at 6.91 eV all of them do, a spread of 0.10 eV. The first polarisation lies at 50° from c and the last along b, 90° apart.", "Up to 14 eV, the mean ε₂, smoothed by 0.1 eV, has peaks of 4.6 at 8.1 eV, 4.1 at 9.8 eV and 3.9 at 13.5 eV.", "The remaining notes are on the crystal's structure and ground state.", "The crystal's relaxation moved far from the starting structure."]}, "run_times": {"this_property": ["HSE06 single point with band energies (12 atoms, 3×3×3 k-mesh, bands at 5 k-points): 9 s on 16 vCPUs (AMD EPYC).", "r²SCAN+rVV10 single point with independent-particle optics, 2 runs (12 atoms, 60 k-points): 29 s (1 k-point for the optics, 35 empty bands) and 4.1 min (59 empty bands, k·p interpolation between the k-points) on 4 vCPUs (AMD EPYC).", "Together these used 21 vCPU-minutes."]}}